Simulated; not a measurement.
{"formula": "AgCdF6", "space_group": "P-1", "property": "magnetic ground state among collinear orders", "method": {"name": "r²SCAN", "program": "dft", "known_error": "On insulators without a U in our tests, it told rightly whether a magnet has a net moment or is an antiferromagnet in 124 of 135, missed measured ordered moments by 0.4 μB on average, and gave an order to 9 of 22 that really have none. Its competing phases and elements may have used any of our builds. Put on one zero, their energies agreed within 0.13 meV per atom in nine of ten, but about one magnetic run in fifty ended in another state."}, "notes": ["The moments are spins alone, and a site's is that within a sphere whose radius is about 0.4 of its atom's shortest bond.", "A label such as F1 counts that element's sites, in the structure's order."], "caution": "Some of these results are doubtful; see the notes after them.", "structure": {"cell": {"a": 5.009, "b": 5.172, "c": 5.686, "alpha": 65.5, "beta": 63.89, "gamma": 61.99}, "sites": [["Ag", "1a", 0, 0, 0], ["Cd", "1h", 0.5, 0.5, 0.5], ["F", "2i", 0.0647, 0.7776, 0.7666], ["F", "2i", 0.2338, 0.5989, 0.2448], ["F", "2i", 0.39, 0.0748, 0.7664]], "relaxed_in": "r²SCAN", "starting_structure": "a calculated one from the Alexandria database"}, "values": {"magnetic_order": "antiferromagnetic", "kind_of_order_is_decided_in_this_method": true, "net_moment_μB_per_formula_unit": 0.0, "site_moments_μB": {"Ag": [0.39, -0.39], "F1": [0.03, -0.03], "F2": [0.21, -0.21]}, "list_of_orders": [{"order": "the ground state's order (spins opposed in none of the Ag–Ag pairs at 5.01 Å, none at 5.17 Å, all at 5.69 Å and all at 5.89 Å)", "energy_meV_per_magnetic_atom": -2.5}, {"order": "spins opposed in none of the Ag–Ag pairs at 5.01 Å, all at 5.17 Å, none at 5.69 Å and all at 5.89 Å", "energy_meV_per_magnetic_atom": -2.4}, {"order": "spins opposed in all of the Ag–Ag pairs at 5.01 Å, none at 5.17 Å, half at 5.69 Å and all at 5.89 Å", "energy_meV_per_magnetic_atom": -2.2}, {"order": "spins opposed in all of the Ag–Ag pairs at 5.01 Å, all at 5.17 Å, half at 5.69 Å and none at 5.89 Å", "energy_meV_per_magnetic_atom": -2.1}, {"order": "parallel spins", "energy_meV_per_magnetic_atom": 0}]}, "ground_state": {"method": "r²SCAN", "program": "dft", "energy_above_hull_meV_per_atom": 29}, "notes_on_the_results": {"notes": ["By their coarse meshes of k-points, the list's energies can be several meV off.", "Spins are parallel out to 5.24 Å, and opposed in all of the Ag–Ag pairs at 5.69 Å and in all at 5.89 Å. The spins form alternating (001) layers, 4.9 Å apart.", "This is the lowest state found from nine collinear starts. The list's distances and energies, per Ag, are from rougher runs with fewer k-points, on the structure relaxed from parallel spins. With the two compared states relaxed and with the full k-points, this state lies 2.6 meV per Ag below parallel spins. The list leaves out further states, from −2.1 up.", "Without a U, the gap in r²SCAN of a compound with moments on an open d shell can be several times too narrow."]}}